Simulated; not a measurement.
{"film": "amorphous In–Ga oxide (In:Ga = 2:1)", "defect": "one added H", "method": "Plane-wave PAW DFT in VASP 6.6.1, with the potentials In_d, Ga_d_GW, Zn, O and H, at 450 eV, in a periodic amorphous cell of about 72 metal atoms, made self-consistent at the one k-point (¼, ¼, ¼). Each run begins with a rough one in PBEsol, which in a charged cell gives a BRMIX warning, as it starts from neutral atoms. Every run is a single point at a structure that r²SCAN relaxed in our DFT code, in a cell that a learned potential had quenched. A defect's structure is a minimum from a search about one site. It needn't be the lowest there, nor its charge the stable one. The cell has one defect for about 100 O, and a uniform background cancels any charge. Its O are matched to the perfect film's by the least movement, which also names any vacant site, and a distance from the defect is from the nearest of that site and its H. r²SCAN and LAK are meta-GGAs, and HSE06 is a screened hybrid. A quadrupole coupling, as NMR sees it, is C_Q = eQV_zz/h, where V_zz is the largest principal value in size of the electric field gradient at the nucleus, with the atoms at rest and no spin. η is that tensor's asymmetry, from 0 to 1, and near 1 the sign of C_Q means little. Q is 2.85783 for ²H, −25.58 for ¹⁷O, 772 for ¹¹⁵In, 107 for ⁷¹Ga and 122 for ⁶⁷Zn, in mb (Pyykkö, Mol. Phys. 116, 1328, 2018), the last good to 8%. The cores are frozen, so their polarisation is left out. The atoms described are any H, any hydroxyl's O, the nearest metal to any H on metal and, where electrons are trapped, the nearby metal or pair of metals whose spheres gain most s electrons in r²SCAN. Beside an H, those must also match the metals that hold the electrons in our DFT code. If that leaves no O or no metal, the most changed one is added, which is that within 4 Å whose 1s level the defect moves most, up or down. In, Ga and Zn count as bonded to O within 2.65, 2.35 and 2.5 Å, and to H within 2.45, 2.2 and 2.25, and H to O within 1.3.", "film's_making": "The film is modelled by 8 cubic, periodic and stoichiometric cells of 180 atoms, with no surface and no hydrogen of their own. A learned potential cooled each from a melt, at 10 K/ps from 1,900 to 700 K, at no pressure. r²SCAN relaxed the cells to zero pressure, though a cube keeps a shear stress of about 1 GPa, and aged them: it put a vacancy (neutral, and +2) or a proton at each O, or a hydride beside each metal atom, relaxed, undid that and relaxed again, and kept any form that was over 0.04 eV lower with no O–O or metal–metal bond. A wider search can still find lower ones. A sputtered or ALD film isn't made so, and its structure may differ.", "known_errors": "Against PySCF's r²SCAN with all electrons in 11 small molecules, the gradients at In, Ga and Zn were on average 10 to 12% too small with the usual potentials, and 2 to 4% with semicore ones, which free the next s and p shells. With either they were about 4% too small at O, and 3% too large at H. In four cells of amorphous InGaZnO₄, semicore potentials raised In's by 10%, Ga's by 9% and Zn's by 4%. No value here is corrected for that. In five defects' cells with the usual potentials, a cutoff of 600 eV or four k-points moved an element's in r²SCAN by under 1% on average. No larger cell was tried, and no second code has repeated a film.", "lab_check": "Against seven measured couplings of Zn, Ga and O in crystalline oxides and hydroxides, r²SCAN's median miss was 20%, which misses our bar of 15%, LAK's 20% and HSE06's 18%. r²SCAN's were 20 to 26% too small at three Ga, 43% at the one Zn, and up to 17% too large at three O. With semicore potentials, which we tried afterwards, its median miss was 18%. We found none at In or H, or in a film.", "series": "Quadrupole couplings: added H atoms in amorphous In–Ga oxide (In:Ga = 2:1)", "cell": {"name": "cell 4, site 86", "atoms_with_no_defect": "In48 Ga24 O108", "side_Å": 13.19, "film's_density_g/cm³": 6.44}, "charge": "−1", "hydrogen_is": "a hydroxyl", "atoms_within_4_Å_of_the_defect_or_described_below,_by_their_numbers_in_this_cell,_xyz_in_Å": "H 180: 0.00 0.00 0.00; O 127: 0.43 0.17 -0.88; O 161: -0.44 -0.46 1.60; O 130: -1.75 -1.54 -0.51; Ga 57: 0.02 1.89 -1.47; In 1: -0.13 -1.54 -2.07; Ga 65: -1.98 -1.42 1.30; O 86: 0.92 2.68 0.05; O 83: 1.90 0.76 2.07; In 7: 1.42 -1.27 2.37; O 79: -1.68 2.40 -0.98; In 45: -0.38 1.26 2.82; In 11: 2.72 1.55 0.30; O 97: 1.56 -2.63 -1.46; O 113: 0.99 -3.05 1.29; O 138: 3.24 0.01 -1.47; O 81: -2.25 2.04 2.15; O 95: 1.56 2.33 -2.55; O 107: 1.08 -0.79 -3.62; Ga 56: 3.19 -1.88 -1.23; O 93: -0.87 1.90 -3.39; In 18: -0.94 -0.34 5.06", "about_this_form": ["Its H is bonded as at charge +1, and metals nearby trap the two further electrons. Except in Ga-rich films with no In, such forms nearly always lie over their site's form at +1 in HSE06, even with the Fermi level at the conduction edge."], "nuclei": [{"nucleus": "²H of atom 180", "is": "a hydroxyl's H", "neighbours_(and_how_many_O_each_metal_has)": "nearest O at 0.994 and 1.72 Å; its O has Ga at 1.87 Å (5 O), In at 2.16 Å (6 O)", "C_Q_MHz": {"r²SCAN": 0.206, "LAK": 0.204, "HSE06": 0.206}, "η": {"r²SCAN": 0.07, "LAK": 0.07, "HSE06": 0.07}}, {"nucleus": "¹⁷O of atom 127", "is": "a hydroxyl's O", "neighbours_(and_how_many_O_each_metal_has)": "Ga at 1.87 Å (5 O), In at 2.16 Å (6 O); H at 0.994 Å", "from_the_defect_Å": 0.99, "in_the_perfect_film": "Ga at 1.84 Å (5 O), In at 2.10 Å (5 O), In at 2.52 Å (7 O), In at 2.57 Å (6 O)", "moved_from_there_Å": 0.41, "in_the_perfect_film_in_r²SCAN": {"C_Q_MHz": 2.98, "η": 0.65}, "C_Q_MHz": {"r²SCAN": -5.03, "LAK": -5.19, "HSE06": -5.04}, "η": {"r²SCAN": 0.83, "LAK": 0.73, "HSE06": 0.88}}, {"nucleus": "¹¹⁵In of atom 18", "is": "a metal with a share of the trapped electrons", "neighbours": "O at 2.12, 2.19, 2.25 and 2.57 Å; nearest metal In at 2.81 Å", "from_the_defect_Å": 5.16, "in_the_perfect_film": "O at 2.08, 2.11, 2.12, 2.15 and 2.46 Å; nearest metal In at 3.30 Å", "moved_from_there_Å": 0.3, "s_electrons_gained_in_r²SCAN": 0.19, "in_the_perfect_film_in_r²SCAN": {"C_Q_MHz": -190, "η": 0.04}, "C_Q_MHz": {"r²SCAN": -412, "LAK": -423, "HSE06": -438}, "η": {"r²SCAN": 0.25, "LAK": 0.25, "HSE06": 0.25}}, {"nucleus": "¹¹⁵In of atom 45", "is": "a metal with a share of the trapped electrons", "neighbours": "O at 2.09, 2.11, 2.14 and 2.45 Å; nearest metal In at 2.81 Å", "from_the_defect_Å": 3.11, "in_the_perfect_film": "O at 2.12, 2.17, 2.18, 2.18, 2.24 and 2.57 Å; nearest metal Ga at 3.12 Å", "moved_from_there_Å": 1.26, "s_electrons_gained_in_r²SCAN": 0.12, "in_the_perfect_film_in_r²SCAN": {"C_Q_MHz": 188, "η": 0.79}, "C_Q_MHz": {"r²SCAN": -205, "LAK": -195, "HSE06": -211}, "η": {"r²SCAN": 0.75, "LAK": 0.87, "HSE06": 0.78}}], "other_atoms_within_4_Å": {"columns": "the atom (and its neighbours), its distance from the defect in Å, C_Q in MHz in the perfect film in r²SCAN, the same here in r²SCAN, LAK and HSE06, and η here in r²SCAN", "rows": ["O 161 (In2Ga, was In3Ga) 1.72 -2.27 3.39 3.21 3.62 0.68", "O 130 (In2Ga) 2.39 -6.05 5.39 4.89 5.69 0.82", "Ga 57 (5 O) 2.40 23.0 -15.1 -15.4 -15.6 0.15", "In 1 (6 O, was 5 O) 2.59 133 171 171 179 0.96", "Ga 65 (4 O) 2.76 -17.8 -16.5 -16.4 -17.1 0.86", "O 86 (InGa2, was In2Ga2) 2.84 -2.44 4.54 4.24 4.72 0.70", "O 83 (In3Ga) 2.91 -2.35 3.87 3.63 4.06 0.42", "In 7 (5 O) 3.04 278 330 326 345 0.11", "O 79 (In2Ga) 3.08 5.58 5.66 5.25 5.93 0.82", "In 11 (6 O, was 7 O) 3.15 -239 312 310 328 0.34", "O 97 (In2Ga) 3.39 6.08 5.82 5.39 6.06 0.85", "O 113 (In4, was In3) 3.45 2.62 2.58 2.42 2.69 0.65", "O 138 (In3Ga) 3.55 -2.30 -2.12 -2.01 -2.19 0.35", "O 81 (In4) 3.72 -2.54 -2.20 -2.06 -2.29 0.50", "O 95 (In2Ga2) 3.79 4.07 3.92 3.78 3.96 0.80", "O 107 (In3) 3.85 5.46 5.49 5.11 5.75 0.23", "Ga 56 (4 O) 3.90 -17.9 -14.9 -15.0 -15.5 0.43", "O 93 (In3Ga) 3.98 2.81 2.53 2.36 2.61 0.72"]}, "run_times": ["r²SCAN ground state, with core levels and field gradients, in VASP, 2 runs (180 to 181 atoms): 650 to 1,107 s each on 16 vCPUs (AMD EPYC, Intel Xeon).", "LAK ground state, with core levels and field gradients, in VASP (181 atoms): 1,126 s on 16 vCPUs (AMD EPYC).", "HSE06 ground state, with core levels and field gradients, in VASP (181 atoms): 4,113 s on 16 vCPUs (AMD EPYC)."]}